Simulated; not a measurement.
{"step": "CHNH* → CH* + NH*", "face": "ScSi(010)", "about": "Part of a network of reactions for the thermal atomic layer deposition of ScSi on itself. The slab was cut from the crystal at rev-vdW-DF2's lattice (a = 3.975, b = 9.870, c = 3.658 Å), and is 7.6 Å thick, with its lowest 50% of atoms held and Sc and Si outermost. In rev-vdW-DF2 it had the lowest surface energy of 26 endings of 9 low-index faces that aren't polar, each in its smallest cell, at chemical potentials midway between those of the film's equilibria with its two neighbouring solids. In rev-vdW-DF2's tests of this slab with Cl, CO and an adatom, a finer k-mesh than the energies' moved an energy of adsorption by up to 0.01 eV (0.6%), a wider cell (where the site was the same) by 0.007 eV (0.3%), and more held layers by 0.02 eV (1.1%), where the percentages are of those energies' mean size. Its low work function can bring the program's warning of density in the vacuum, but 7.5 Å more vacuum moved the energies of HN(CH₃)₂, CH₃ and Br by at most 0.001 eV (0.1% of their binding).", "method": "Plane-wave PAW DFT in our DFT code. rev-vdW-DF2 made the structures and vibrations, from starts that learned potentials proposed, and r²SCAN+rVV10, optB88-vdW and RPBE are single points on those structures. optB88-vdW is close kin to rev-vdW-DF2, so their agreement shows little, and RPBE has no dispersion, so it binds large fragments too weakly. A star marks what is adsorbed. Each fragment is alone in its cell on a clean face, where a film that grows is crowded and rough. Energies are electronic, with no zero-point energy unless they say so. The slab is Sc32Si32, with its lowest 32 atoms held, in a cell of 1.16 nm² by 22.5 Å, with a dipole correction. Its k-mesh is 2×2 shifted for structures and 3×3 for energies, which are extrapolated from a Gaussian smearing of 0.2 eV. Each energy had a search for lower electronic states. rev-vdW-DF2's also tested for a magnet, and the other methods have spin only where it found one. Wavenumbers are with the slab held still, so by the reduced mass the stretch of a bond to one of its atoms is too low, by up to about half where that atom is much the lighter. Reactants and products are each at their lowest found, and apart, from runs that aren't among those timed here. Atoms count as bonded within 1.22 times the sum of their covalent radii plus 0.1 Å, and hollows of different stacking aren't told apart.", "search": "The learned potential PET-MAD began 18 scans and 40 guesses with the bonds half made, and refined the lowest, which it also tried at 24 other places. Another learned potential climbed from 32 copies of the lowest tops. DFT tried 3 of the lowest paths, and a lower one may exist. Moves between sites and conformers are taken to be faster than the step. One calculator jumped between all these structures, which is the likely cause of any warning on its trajectory's energy.", "known_errors": ["Against 15 barriers of small molecules on Ru, Rh, Ir and NiAl, derived from measurements (three are those of functionals that match molecular beams, one of them RPBE), the mean absolute error was 0.41 eV (46% of the mean size) in rev-vdW-DF2, 0.50 (55%) in r²SCAN+rVV10, 0.35 (39%) in optB88-vdW and 0.16 (18%) in RPBE. On average rev-vdW-DF2 put the 7 from the gas 0.56 eV (77%) too low, the 5 splittings on the surface 0.29 eV (31%) too low and the 3 recombinations 0.28 eV (22%) too high. In rev-vdW-DF2, 29 differences between them of over 0.2 eV (0.87 on average) were 58% off, and 86% had the right sign. So rev-vdW-DF2 missed our pass mark (0.2 eV and 25%, with differences under 50% off and 85% right in sign). RPBE met it. Trends between faces are barely tested. No measured case had a halogen, a precursor or a large ligand, or was on Mo or a silicide.", "A random 162 steps were searched again on PET-MAD alone, about three times as hard and from another seed. In rev-vdW-DF2 its top was over 0.1 eV lower (about 14% of a typical barrier) in 24, and that much higher in 11. Only 10 of the lower ones were converged saddles that lead to the products, and those were at most 0.5 eV lower.", "As a test of the program alone, VASP made r²SCAN+rVV10 single points on the same structures for 1099 steps of smaller fragments without spin. Its barriers differed from our DFT code's by a mean 0.004 eV (0.6% of their mean size), and by at most 0.03."], "outcome": "The top is a saddle that was converged on DFT's forces, with a negative curvature along its mode. DFT relaxations from its two sides gave the structures before and after it. Those could stop at 0.05 eV/Å, so either may be a shelf and no true minimum.", "top_above_the_reactants_eV": {"rev-vdW-DF2": 1.19, "r²SCAN+rVV10": 1.25, "optB88-vdW": 1.12, "RPBE": 1.18, "range": "0.13 eV, 11% of their mean size (0.13 eV without RPBE)"}, "reaction_energy_eV": {"rev-vdW-DF2": -0.13, "r²SCAN+rVV10": -0.2, "optB88-vdW": -0.18, "RPBE": -0.16, "range": "0.07 eV, 42% of their mean size (0.07 eV without RPBE)", "signs": "agree"}, "rates": {"about": "By transition-state theory, at kT/h over the highest in free energy of the top and the two sides, with no tunnelling, diffusion or count of equivalent paths. Where two fragments meet, a constant is per site, and is to be multiplied by both coverages. The adsorbate's atoms vibrate harmonically on a rigid slab, with imaginary modes and those under 50 cm⁻¹ raised to that, which understates the entropy of what is loosely bound.", "°C": [200, 300, 400], "forward": {"rev-vdW-DF2_zero_point_change_to_the_top_eV": -0.1, "rev-vdW-DF2_prefactor_over_the_top_at_300_°C_per_s": "9.3e+12", "log10_rate_constant_per_s": {"rev-vdW-DF2": [1.2, 3.4, 4.9], "r²SCAN+rVV10": [0.6, 2.8, 4.4], "optB88-vdW": [2.0, 4.0, 5.4], "RPBE": [1.4, 3.5, 5.0], "range": [1.4, 1.2, 1.0], "range_without_RPBE": [1.4, 1.2, 1.0]}}, "backward": {"rev-vdW-DF2_zero_point_change_to_the_top_eV": -0.04, "rev-vdW-DF2_prefactor_over_the_top_at_300_°C_per_s": "1.1e+13", "log10_rate_constant_per_s": {"rev-vdW-DF2": [-0.8, 1.7, 3.4], "r²SCAN+rVV10": [-2.1, 0.6, 2.5], "optB88-vdW": [-0.5, 1.9, 3.6], "RPBE": [-0.9, 1.6, 3.3], "range": [1.6, 1.3, 1.1], "range_without_RPBE": [1.6, 1.3, 1.1]}}}, "in_rev-vdW-DF2": {"apart": {"CHNH*": "C to 2 Sc and 1 Si; N to 2 Sc", "CH*": "C to 2 Sc and 1 Si", "NH*": "N to 2 Sc and 1 Si"}, "along_the_path": {"before": {"eV_against_the_top_on_the_structures_mesh": -1.14, "parting_C1–N3_Å": 1.44, "bonded": "C to 2 Sc and 1 Si; N to 2 Sc"}, "top": {"eV_against_the_top_on_the_structures_mesh": 0.0, "parting_C1–N3_Å": 2.15, "bonded": "C to 3 Sc and 1 Si; N to 2 Sc"}, "after": {"eV_against_the_top_on_the_structures_mesh": -0.96, "parting_C1–N3_Å": 3.17, "bonded": "C to 2 Sc and 1 Si; N to 2 Sc"}}, "at_the_top": {"bonds_to_the_slab_Å": {"C1–Si(s)": [1.86], "C1–Sc(s)": [2.32, 2.61, 2.75], "N3–Sc(s)": [2.08, 2.15]}, "own_bonds_Å": {"C1–H2": 1.11, "N3–H4": 1.03}, "bader_charge_e": -2.28, "bader_charges_e": {"C1": -1.33, "H2": -0.03, "N3": -1.25, "H4": 0.33}, "work_function_eV": {"clean": 2.93, "with_it": 3.07}, "d_band_centre_of_the_bonded_atoms_when_clean_eV": 1.38, "largest_move_of_a_slab_atom_Å": 0.43, "wavenumbers_cm-1": "495i 168 281 342 433 494 530 553 647 797 2824 3387", "structure_Å": "C1 0.00 0.00 0.97; H2 -0.67 -0.47 1.72; N3 1.41 -1.50 1.59; H4 1.29 -1.36 2.60; Si(s) 0.14 -0.39 -0.85; Sc(s) 0.01 2.15 0.08; Sc(s) 2.61 -0.46 0.25; Sc(s) -2.40 -0.38 0.02; Sc(s) 0.52 -2.88 0.21"}}, "run_times": ["a search for a fragment's poses with the learned potential PET-MAD (68 atoms): 107 s on 16 vCPUs (Intel Xeon).", "a search for a step's saddles with the learned potential PET-MAD (68 atoms): 782 s on 16 vCPUs (Intel Xeon).", "rev-vdW-DF2 search for a saddle and its ends in our DFT code, with the learned potential PET-MAD choosing the steps, 2 runs (68 atoms): 327 to 395 s each on 16 vCPUs (AMD EPYC).", "rev-vdW-DF2 relaxation of a slab in our DFT code (64 atoms): 66 s on 16 vCPUs (Intel Xeon).", "rev-vdW-DF2 single point on a slab in our DFT code, with a search for lower electronic states, 3 runs (64 to 68 atoms): 38 to 219 s each on 16 vCPUs (AMD EPYC, Intel Xeon).", "r²SCAN+rVV10 single point on a slab in our DFT code, with a search for lower electronic states, 2 runs (64 to 68 atoms): 109 to 267 s each on 16 vCPUs (AMD EPYC, Intel Xeon).", "optB88-vdW single point on a slab in our DFT code, with a search for lower electronic states, 2 runs (64 to 68 atoms): 47 to 79 s each on 16 vCPUs (AMD EPYC, Intel Xeon).", "RPBE single point on a slab in our DFT code, with a search for lower electronic states, 2 runs (64 to 68 atoms): 32 to 60 s each on 16 vCPUs (AMD EPYC, Intel Xeon).", "searches for saddles and their ends with a learned potential, and not DFT (68 atoms): 14 s on one shared H100.", "rev-vdW-DF2 force constants of an adsorbate by finite differences in our DFT code (68 atoms): 757 s on 16 vCPUs (Intel Xeon)."]}